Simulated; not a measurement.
{"formula": "Hf4FeRu3", "space_group": "Pmmm", "property": "Bader charges", "method": {"name": "r²SCAN, with Bader's analysis of the density", "program": "our DFT code", "known_error": "In our tests on over 100 crystals, our DFT code's and VASP's mean charges of an element differed by 0.01 e in the median, and by about 0.3 e at most, in perchlorates, where our DFT code's match a calculation with all the electrons."}, "notes": ["Sites are numbered by element in the order of the structure's list, and are given only where an element's atoms differ by 0.05 e or more.", "A Bader charge is not an oxidation state: in a salt it's usually smaller, and in an alloy it also counts how the atoms share the space.", "Our own script averages the atoms' charges, and gives any maximum of the density on a bond between two like atoms of a non-metal or metalloid to those atoms.", "Electrons between the atoms, as in an electride, count as an atom's unless the density has a maximum there.", "The values leave out spin–orbit coupling.", "The remaining notes are on the crystal's structure and ground state.", "r²SCAN puts the magnetic metals Cr, Fe and Co too low in energy beside many of their compounds, so one that has been made can seem unstable, most of all where that element is among its competing phases.", "r²SCAN can give a metal moments that are too large, or that the real one lacks, and can choose the wrong order."], "structure": {"cell": {"a": 3.22, "b": 4.535, "c": 9.066}, "sites": [["Hf", "1a", 0, 0, 0], ["Hf", "1c", 0, 0, 0.5], ["Hf", "2r", 0, 0.5, 0.2447], ["Fe", "1f", 0.5, 0.5, 0], ["Ru", "1h", 0.5, 0.5, 0.5], ["Ru", "2s", 0.5, 0, 0.2489]], "relaxed_in": "r²SCAN", "starting_structure": "a calculated one from the Alexandria database"}, "values": {"mean_charges_e": {"Hf": 1.51, "Fe": -1.12, "Ru": -1.64}, "charges_of_unlike_sites_e": {"Hf1": 1.45, "Hf2": 1.58, "Hf3": 1.51, "Ru1": -1.55, "Ru2": -1.69}, "mean_basin_volumes_Å3": {"Hf": 13.1, "Fe": 17.0, "Ru": 21.0}}, "ground_state": {"method": "r²SCAN", "program": "our DFT code", "energy_above_hull_meV_per_atom": 22, "magnetic_order": "antiferromagnetic"}, "run_times": {"this_property": ["Our DFT code, r²SCAN single point with Bader charges (16 atoms, 320 k-points, spin-polarised): 93 s on 16 vCPUs (AMD EPYC)."]}}